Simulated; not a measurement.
{"formula": "Ag2CdGeTe4", "space_group": "I-4", "property": "surface energy and band edges", "of": {"face": "(0 0 1)", "terminations": ["Ag (out of AgCd), with 2 Te at 1.62 Å beneath it as cut", "Cd (out of AgCd), with 2 Te at 1.62 Å beneath it as cut"]}, "method": {"name": "r²SCAN+rVV10 on a slab", "program": "dft"}, "notes": ["The cut shares one plane's atoms unevenly between the two sides, and a face that ends in a whole plane can have very different values.", "The cut breaks 4.9 Ag–Te (2.75 Å) and 4.9 Cd–Te (2.81 Å) bonds per nm², for the two new faces together.", "The slab's two sides differ, so its energy and stress are their means, and any pair of numbers is in the order of the terminations.", "The slab is bare and stoichiometric. A learned potential (PET-OMat) chose its cut.", "The values leave out spin–orbit coupling.", "The remaining notes are on the crystal's structure and ground state.", "The ground state's two gaps alone don't show whether spin–orbit coupling has inverted the bands.", "r²SCAN+rVV10 puts Cu's and Ag's filled d levels too high, so such a compound's gap is typically 0.6 to 1.1 eV too narrow, and can close.", "With spin–orbit coupling a gap in r²SCAN+rVV10 is usually too narrow, unless the bands are inverted, so it needn't be nearer the real one than the gap without."], "caution": "Some of these results are doubtful; see the notes after them.", "structure": {"cell": {"a": 6.387, "c": 12.422}, "sites": [["Ag", "2a", 0, 0, 0], ["Ag", "2c", 0, 0.5, 0.25], ["Cd", "2b", 0, 0, 0.5], ["Ge", "2d", 0, 0.5, 0.75], ["Te", "8g", 0.2334, 0.2579, 0.8699]], "relaxed_in": "r²SCAN+rVV10", "starting_structure": "a calculated one, made by putting other elements into a structure from the Materials Project or the Crystallography Open Database and relaxing it with the learned potential PET-OMat", "slab": {"atoms": 32, "thickness_A": 24.8, "surface_cell": {"a": 6.39, "b": 6.39, "gamma": 90.0}}}, "values": {"mean_surface_energy_J_per_m2": null, "ionisation_energy_eV": null, "electron_affinity_eV": null}, "ground_state": {"method": "r²SCAN+rVV10", "program": "dft", "energy_above_hull_meV_per_atom": 6, "magnetic_order": "none"}, "notes_on_the_results": {"notes": ["As cut, the slab seems to have an electric field inside, from a polar cut or from charge that passes between its sides, and it wasn't relaxed. Another termination of this face needn't have one. Such a field tilts a slab's levels, and makes its energy depend on its thickness. So its figures are unreliable, and none is given as a value."], "on_the_method": {"known_error": "None applies, since it gives no value."}}, "run_times": {"this_property": ["The learned potential PET-OMat, first guess at the structure, which DFT may not use (8 atoms): 11 s on 4 vCPUs (AMD EPYC).", "The learned potential PET-OMat, screening and relaxations of candidate slabs, 5 runs (at most 128 atoms): from 67 s (1 face) to 6.1 min (14 faces) on 16 vCPUs, summing to 13 min.", "r²SCAN+rVV10 single point, 37 runs: from 15 s (24 atoms, 6 k-points, cell with vacuum) to 6.6 min (80 atoms, 25 k-points, cell with vacuum) on 16 vCPUs (AMD EPYC), summing to 65 min.", "r²SCAN+rVV10 single point, 9 runs: from 22 s (8 atoms, 120 k-points) to 9.4 min (16 atoms, 432 k-points) on 4 vCPUs, summing to 27 min.", "r²SCAN+rVV10 relaxation in a fixed cell, 9 runs (cell with vacuum): from 45 s (24 atoms, 9 k-points, 6 steps) to 4.3 min (80 atoms, 6 k-points, 8 steps) on 16 vCPUs (AMD EPYC), summing to 16 min.", "HSE06 single point with band energies (8 atoms, 75 k-points, bands at 1 k-point): 27 s on 16 vCPUs (AMD EPYC).", "HSE06 single point (8 atoms, 75 k-points): 47 s on 16 vCPUs (AMD EPYC).", "r²SCAN+rVV10 single point with band energies (8 atoms, 75 k-points, bands at 1 k-point): 12 s on 4 vCPUs (AMD EPYC).", "r²SCAN+rVV10 single point with band energies, 3 runs (cell with vacuum): from 1.7 min (40 atoms, 15 k-points, bands at 17 k-points) to 5.0 min (80 atoms, 12 k-points, bands at 12 k-points) on 16 vCPUs (AMD EPYC), summing to 8.5 min.", "HSE06 single point, 3 runs (24 atoms, cell with vacuum): from 1.7 min (6 k-points) to 2.5 min (9 k-points) on 16 vCPUs (AMD EPYC), summing to 6.1 min.", "Together these used 31 vCPU-hours.", "These runs were for 10 cuts of its faces together."]}}